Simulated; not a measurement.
{"formula": "RaAl2S4", "space_group": "Cccm", "property": "relaxed structure and formation energy", "method": {"name": "r²SCAN+rVV10", "program": "dft", "known_error": "On compounds with a large volume per atom in our tests, it missed measured formation enthalpies by 0.06 eV per atom and volumes by 1.7% on average."}, "notes": ["A learned potential took the relaxation's first steps, and DFT finished it. No distortion of lower symmetry was looked for, except any that an order of spins or orbitals brings, so the crystal may be unstable against one.", "The values with spin–orbit coupling rest on a further run, with no atom moved. All the others leave it out.", "The hull is built from a list of measured and predicted phases of these elements, in the same method. Most of those were relaxed by a learned potential and then loosely by DFT, which in a few left the potential's cell as it was.", "A label such as S1 counts that element's sites, in the structure's order.", "The formation energy is relative to bcc Ra, fcc Al and orthorhombic S₈.", "Nearly all the compounds of Ra from which the hull is built are copies of like elements' compounds, so a missing competing phase is likelier than usual.", "Radium has no stable isotope, so this crystal is radioactive.", "The gap in r²SCAN+rVV10 is typically 20 to 30% too narrow, by our tests."], "values": {"formation_energy_eV_per_atom": -1.706, "energy_above_hull_meV_per_atom": 0, "cohesive_energy_eV_per_atom": 4.77, "band_gap_eV": 4.15, "gap_is_direct": true, "least_direct_gap_eV": 4.15, "density_g_per_cm3": 3.65, "volume_Å3_per_atom": 26.51, "magnetic_order": "none", "formation_energy_with_spin_orbit_eV_per_atom": -1.705, "band_gap_with_spin_orbit_eV": 4.11, "least_direct_gap_with_spin_orbit_eV": 4.11, "dimensions_of_bonding": 3, "is_polar": false, "nearest_neighbours_Å": {"Al–S": 2.24, "Ra–S": 3.33}, "neighbours": {"Ra": "8 S (4 at 3.33 and 4 at 3.35 Å)", "Al": "4 S (1 at 2.24, 2 at 2.26 and 1 at 2.28 Å) [AlS₄ tetrahedron, angles 98 to 118°]", "S1": "2 Al at 2.26 Å (81° apart) and 2 Ra at 3.35 Å", "S2": "2 Al at 2.24 and 2.28 Å (82° apart) and 2 Ra at 3.33 Å"}, "shortest_distances_of_other_pairs_Å": {"Al–Al": 2.95}, "lowest_mixture_of_other_formulas": [{"formula": "RaAl4S7", "space_group": "Pmn2_1", "share_of_atoms": 0.686, "formation_energy_eV_per_atom": -1.54, "structure_is_by_analogy": true}, {"formula": "Ra3Al2S6", "space_group": "C2/c", "share_of_atoms": 0.314, "formation_energy_eV_per_atom": -1.961, "structure_is_by_analogy": true}], "energy_above_that_mixture_meV_per_atom": -33}, "structure": {"cell": {"a": 5.906, "b": 11.182, "c": 11.238}, "sites": [["Ra", "4a", 0, 0, 0.25], ["Al", "8l", 0.0006, 0.2573, 0], ["S", "8k", 0.25, 0.25, 0.1525], ["S", "8l", 0.2395, 0.9028, 0]], "relaxed_in": "r²SCAN+rVV10", "before_relaxation": {"source": "a guess, made by putting other elements into another crystal's structure, with its cell estimated from like compounds, by learned potentials and a fit to DFT's volumes", "space_group": "Cccm", "cell": {"a": 5.978, "b": 11.33, "c": 11.369}, "sites": [["Ra", "4a", 0, 0, 0.25], ["Al", "8l", 0.0008, 0.259, 0], ["S", "8k", 0.25, 0.25, 0.1505], ["S", "8l", 0.2354, 0.9002, 0]]}}, "notes_on_the_results": {"notes": ["Through its 8 S, Ra shares edges with 2 Ra and 4 Al, and corners with 4 Ra and 8 Al. Through its 4 S, Al shares edges with 2 Ra and 2 Al, and corners with 4 Ra.", "Another structure of this formula, one built by analogy with a form of BaAl₂Te₄, in space group P4/nbm, lies 3 meV per atom above the crystal, which counts as a tie, and has nearly the same volume.", "The relaxed crystal is itself among the listed phases, one built by analogy with a form of SrAl₂S₄.", "No moments survive from a start with parallel spins.", "The band gap is direct, at a point near k = (0, 0, 0.11). Here k is in the reciprocal axes of the conventional cell."]}, "run_times": {"relaxation_and_ground_state": ["The learned potential PET-MAD, first guess at the structure, which DFT may not use (14 atoms): 10 s on 4 vCPUs (AMD EPYC).", "r²SCAN+rVV10 single point, 3 runs (14 atoms): from 16 s (16 k-points) to 68 s (24 k-points, spin-polarised) on 4 vCPUs, summing to 2.0 min.", "r²SCAN+rVV10 relaxation (14 atoms, 24 k-points, 6 steps): 35 s on 16 vCPUs (AMD EPYC).", "r²SCAN+rVV10 single point with band energies (14 atoms, 24 k-points, bands at 50 k-points): 7 s on 16 vCPUs (AMD EPYC).", "r²SCAN+rVV10 single point with band energies, 2 runs (14 atoms, 24 k-points): 29 s (bands at 8 k-points) and 31 s (bands at 11 k-points) on 4 vCPUs (Intel Xeon).", "r²SCAN+rVV10+SOC single point with band energies (14 atoms, 16 k-points, bands at 11 k-points): 46 s on 16 vCPUs (Intel Xeon).", "Together these used 36 vCPU-minutes."]}}